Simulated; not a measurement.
{"formula": "Ca2Rh4InAs3", "space_group": "P-4m2", "property": "electric field gradients and quadrupole couplings", "method": {"name": "r²SCAN", "program": "dft", "known_error": "In our tests on 74 crystals, 83 quadrupole couplings of various elements lay typically 10% from the measured ones, and within 25% four times in five, though small ones can be far off."}, "notes": ["The gradients are for atoms at rest. Vzz is the tensor's principal value of largest size. A coupling is the size of eQVzz/h, for the isotope's tabulated quadrupole moment Q (Stone, IAEA, INDC(NDS)-0833, 2021). A site's number counts its element's sites in the structure's order.", "Spin–orbit coupling is left out, which can move the gradients at and beside In. In our tests it moved some heavy elements' by next to nothing, and Bi's in Bi₂Se₃ by over half."], "caution": "Some of these results are doubtful; see the notes after them.", "structure": {"cell": {"a": 4.147, "c": 10.691}, "sites": [["Ca", "2g", 0, 0.5, 0.2435], ["Rh", "1a", 0, 0, 0], ["Rh", "1b", 0.5, 0.5, 0], ["Rh", "2g", 0, 0.5, 0.6494], ["In", "1c", 0.5, 0.5, 0.5], ["As", "1d", 0, 0, 0.5], ["As", "2g", 0, 0.5, 0.8707]], "relaxed_in": "r²SCAN", "starting_structure": "a calculated one from the Alexandria database"}, "values": {"sites": {"Ca": {"Vzz_1e21_V_per_m2": 1.12, "asymmetry": 0.71, "isotope": "43Ca", "quadrupole_coupling_size_MHz": 1.1, "highest_NQR_line_MHz": 0.224}, "Rh1": {"Vzz_1e21_V_per_m2": -1.49, "asymmetry": 0.0}, "Rh2": {"Vzz_1e21_V_per_m2": 0.93, "asymmetry": 0.0}, "Rh3": {"Vzz_1e21_V_per_m2": 7.19, "asymmetry": 0.04}, "In": {"Vzz_1e21_V_per_m2": -11.9, "asymmetry": 0.0, "isotope": "115In", "quadrupole_coupling_size_MHz": 223, "highest_NQR_line_MHz": 37.2}, "As1": {"Vzz_1e21_V_per_m2": -3.03, "asymmetry": 0.0, "Vzz_axis": "along c", "isotope": "75As", "quadrupole_coupling_size_MHz": 22.8, "highest_NQR_line_MHz": 11.4}, "As2": {"Vzz_1e21_V_per_m2": -7.47, "asymmetry": 0.36, "Vzz_axis": "along c (towards a neighbouring Rh)", "isotope": "75As", "quadrupole_coupling_size_MHz": 56.2, "highest_NQR_line_MHz": 28.7}}}, "ground_state": {"method": "r²SCAN", "program": "dft", "energy_above_hull_meV_per_atom": 82, "magnetic_order": "none"}, "notes_on_the_results": {"notes": ["By Löwdin's projections, As1's p orbital along the axis of Vzz holds 1.27 electrons, and the two across it 1.16 each on average; As2's p orbital along the axis of Vzz holds 1.22 electrons, and the two across it 1.19 each on average. These counts move charge from anions to cations, so they compare only between sites with like neighbours, and to about 0.03 electron. In our tests an imbalance of under 0.2 electron followed the gradient poorly.", "At Ca, Rh1, Rh2, Rh3 and In, a coarser mesh of k-points may change the gradient by up to a quarter, or by 0.04 × 10²¹ V/m² where it is small."]}, "run_times": {"this_property": ["r²SCAN single point with electric field gradients (10 atoms, 2,250 k-points): 39 s on 16 vCPUs (Intel Xeon).", "r²SCAN single point with electric field gradients (10 atoms, 968 k-points): 38 s on 4 vCPUs (AMD EPYC).", "r²SCAN single point (10 atoms, 486 k-points): 33 s on 4 vCPUs (AMD EPYC).", "Together these used 15 vCPU-minutes."]}}